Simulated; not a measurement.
{"formula": "Ag3BiO3", "space_group": "I4_1", "property": "point defect", "of": {"defect": "interstitial Ag"}, "method": {"name": "DD-RSH-CAM supercell at one k-point, with the atoms held where r²SCAN left them after a search in PBEsol, and corrected for its size", "program": "VASP 6.6.1, with our DFT code for the band gap and the permittivities, and pydefect 0.10.1 for the correction"}, "notes": ["Charges from +3 to −3 were calculated, in a supercell of 112 atoms whose images lie 11.0 Å apart. There, at one mean-value k-point, away from Γ, VASP relaxed 17 defect structures with PBEsol, and then, with r²SCAN, the best at each charge that the defect held. A relaxation stops, often at its first step in the second functional, once it is predicted to gain under 4 meV more in the first or 8 meV in the second, and that gain is counted. One that runs out of steps may have up to 50 meV left. The size correction (after Kumagai and Oba) uses a static permittivity of 15.0 to 17.0 by axis.", "The study in r²SCAN has these doubts. A charge more negative than −1 would be unusual for this defect, and isn't counted. Its last electrons may be trapped on the host's atoms beside it. Whether a charge more negative than −1 is stable isn't known, since that turns on an energy that this method can't give. The hybrid ran only on its structures, so a level beside a charge of −3 isn't settled here either.", "Only its likeliest places were calculated, so a lower one may have been missed. Only the nearest neighbours are listed, so longer bonds may be left out.", "In our tests on nine oxides of Zn, Cd or main-group metals, DD-RSH-CAM's gap was always wider than the measured one, by 0.7 eV on average. So this gap may be too wide, and levels may lie nearer one edge or both than is given.", "The remaining notes are on the crystal's structure and ground state.", "r²SCAN puts Cu's and Ag's filled d levels too high, so such a compound's gap is typically 0.8 to 1.5 eV too narrow, and can close."], "caution": "Some of these results are doubtful; see the notes after them.", "values": {"host_band_gap_eV": 2.97, "stable_charges": [1, -1], "further_charges_may_be_stable": true, "transition_levels": [{"charges": "+1/-1", "above_valence_band_eV": 2.45, "below_conduction_band_eV": 0.52}]}, "structure": {"cell": {"a": 14.276, "c": 8.783}, "sites": [["Ag", "8b", 0.0001, 0.2295, 0], ["Ag", "8b", 0.0263, 0.5886, 0.1168], ["Ag", "8b", 0.054, 0.4095, 0.7849], ["Ag", "8b", 0.0595, 0.9169, 0.2253], ["Ag", "8b", 0.1449, 0.1965, 0.7666], ["Ag", "8b", 0.1492, 0.7158, 0.2464], ["Bi", "8b", 0.0986, 0.7783, 0.6299], ["Bi", "8b", 0.0994, 0.2716, 0.3777], ["O", "8b", 0.0376, 0.9075, 0.6637], ["O", "8b", 0.0354, 0.3994, 0.3377], ["O", "8b", 0.0443, 0.2822, 0.6525], ["O", "8b", 0.0429, 0.7945, 0.3617], ["O", "8b", 0.1254, 0.245, 0.1317], ["O", "8b", 0.1277, 0.7558, 0.8762]], "relaxed_in": "r²SCAN", "starting_structure": "a measured one from the Crystallography Open Database"}, "ground_state": {"method": "r²SCAN", "program": "our DFT code", "energy_above_hull_meV_per_atom": 3, "magnetic_order": "none"}, "notes_on_the_results": {"notes": ["VASP then ran DD-RSH-CAM on five of the defect's structures and on the perfect cell, with the atoms held. Those are the states that were stable in r²SCAN or might become so, with any other spin that lay lowest in PBEsol but that neither of the two could hold, and the hybrid hasn't tested any other charge. The valence-band top is the perfect cell's highest level, moved by r²SCAN's step from its k-point to the true top, and the gap of 3.0 eV is DD-RSH-CAM's by our DFT code. These values leave out spin–orbit coupling, which narrows the ground state's gap by 0.08 eV. DD-RSH-CAM's share of exact exchange falls from 100% at short range to 14% at long range, which is the inverse of the crystal's electronic permittivity, and is half way between at 0.4 Å.", "As the Fermi level rises through the gap, the defect's charge seems to go from +1 to −1, then −3. (+1/−1) lies 2.45 eV above the valence-band top and 0.52 eV below the conduction-band bottom. It takes more than one electron at once (negative U), and there the charge 0 lies 0.27 eV higher. (−1/−3) isn't settled, and came out 2.60 eV above the valence-band top and 0.37 eV below the conduction-band bottom. It takes more than one electron at once (negative U), and there the charge −2 lies 0.13 eV higher.", "Counting from the valence-band top, the study from r²SCAN's energies, in HSE06's gap of 2.6 eV, has (+1/−1) at 2.13 eV; (−1/−3) at 2.32 eV. That puts (+1/−1) 0.49 eV and (−1/−3) 0.30 eV below HSE06's conduction-band bottom. Not all of that study's levels are settled.", "At a charge of +1, it has 3 O at 2.22 to 2.63 Å, and 2 Ag atoms have moved 1.0 to 1.3 Å away from it. At a charge of −1, it has 2 O at 2.23 to 2.52 Å and 2 Ag at 2.57 to 2.67 Å, and 2 Ag atoms have moved 0.8 to 1.0 Å off their sites. At a charge of −3, it has 1 O at 2.26 Å and 3 Ag at 2.56 to 2.69 Å, and 3 O atoms have moved 1.1 to 1.5 Å off their sites.", "Where Ag has a partly filled d or f shell, its levels are less sure, since its structures and spins come from semilocal functionals, and a hybrid too can misplace such a shell. Not every starting structure settled in the search for a distortion that traps an electron at a charge of +1, so a lower state at a charge of 0 may have been missed."], "on_the_method": {"known_error": "This sort of defect wasn't checked systematically, but donors' levels deeper than 0.1 eV were 0.4 eV from measured ones on average, and anion vacancies' 0.2 eV."}}, "run_times": {"this_property": ["Our DFT code, r²SCAN DFPT permittivity and Born charges with their ground state (56 atoms, 3×3×3 k-mesh, further k-points of its own for the field's response): 3.0 min on 16 vCPUs (Intel Xeon).", "Our DFT code, RPA@r²SCAN dielectric matrix at one q-point with its ground state (56 atoms, 1 k-point, 3,733 empty bands, 100 eV screening cutoff): 5.4 min on 16 vCPUs (Intel Xeon).", "Our DFT code, DD-RSH-CAM single point (56 atoms, 2×2×2 k-mesh): 5.8 min on 32 vCPUs (Intel Xeon).", "Our DFT code, DD-RSH-CAM's screened stand-in single point with band energies (56 atoms, 2×2×2 k-mesh, bands at 2 k-points): 7.8 min on 32 vCPUs (Intel Xeon).", "Our DFT code, HSE06 single point with band energies (56 atoms, 2×2×2 k-mesh, bands at 2 k-points): 8.8 min on 32 vCPUs (Intel Xeon).", "Our DFT code, r²SCAN single point with band energies (56 atoms, 24 k-points, bands at 4 k-points): 39 s on 16 vCPUs (Intel Xeon).", "Our DFT code, r²SCAN DFPT Γ-point phonons, permittivity and Born charges with their ground state (56 atoms, 3×3×3 k-mesh, further k-points of its own for the field's response): 21 min on 16 vCPUs (Intel Xeon).", "pydefect, finite-size charge corrections, 25 runs: 2 to 4 s each on 4 vCPUs, summing to 59 s.", "Its runs, timed or not, include those on the perfect crystal, and the semilocal search for the defect's structures."]}}